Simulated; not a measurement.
{"formula": "CaIr2O6", "space_group": "P-31m", "property": "refractive index and optical absorption", "method": {"name": "r²SCAN by independent particles, moved to HSE06's gap, without excitons, local fields, phonons or spin–orbit coupling", "program": "dft", "known_error": "In our test on PbTe, whose gap spin–orbit coupling nearly closes, this method falsely made it a solar cell of 28% efficiency."}, "notes": ["Spin–orbit coupling, which is left out, may change the gap and this spectrum.", "The onsets share the error of HSE06's gap. In our one test on a magnet of a 4d or 5d metal HSE06's gap was about 2 eV wider than the measured one, and in 44 magnetic insulators of 3d metals it missed by 0.7 eV on average.", "The remaining notes are on the crystal's structure and ground state.", "The ground state's two gaps alone don't show whether spin–orbit coupling has inverted the bands.", "With spin–orbit coupling a gap in r²SCAN is usually too narrow, unless the bands are inverted, so it needn't be nearer the real one than the gap without.", "The magnetic orders were compared without spin–orbit coupling, which is strong on Ir, and can change which is lowest.", "r²SCAN can choose the wrong magnetic order, or give one to a crystal that really has none."], "caution": "Some of these results are doubtful; see the notes after them.", "structure": {"cell": {"a": 5.214, "c": 4.92}, "sites": [["Ca", "1a", 0, 0, 0], ["Ir", "2d", "1/3", "2/3", 0.5], ["O", "6k", 0.3651, 0, 0.2882]], "relaxed_in": "r²SCAN", "starting_structure": "a calculated one, made by putting other elements into a structure from the Materials Project or the Crystallography Open Database and relaxing it with the learned potential PET-OMat"}, "values": {"refractive_index_at_long_wavelengths": 3.21, "electronic_permittivity": 10.3, "refractive_index_at_589_nm": 2.78, "refractive_index_at_589_nm_by_polarisation": {"across c": 3.03, "along c": 2.33}, "birefringence_at_long_wavelengths": 1.583, "birefringence_at_589_nm": 1.293, "abbe_number": null, "onset_of_direct_absorption_at_1_per_μm_eV": 1.49, "onset_above_band_gap_eV": 0.03, "onset_of_direct_absorption_at_10_per_μm_eV": 1.5, "direct_absorption_at_589_nm_per_μm": 53, "efficiency_of_an_ideal_solar_cell_0.5_μm_thick_by_direct_absorption_percent": 31.4}, "ground_state": {"method": "r²SCAN", "program": "dft", "energy_above_hull_meV_per_atom": 14, "magnetic_order": "antiferromagnetic", "kind_of_order_is_decided_in_this_method": false}, "notes_on_the_results": {"notes": ["Spin–orbit coupling takes much of r²SCAN's gap, so this spectrum, which lacks it, may be far from the real one.", "Every transition is moved up by 0.94 eV, which makes the least direct gap 1.49 eV, as in HSE06. The band gap in HSE06 is 1.46 eV, and without phonons nothing is absorbed between the two.", "The transition across r²SCAN's least direct gap is weak: its Kane energy 2|p|²/m is 0.23 eV, as a mean over polarisations (0.30 across c and 0.09 along c). No transition at that point up to 3.0 eV higher has a mean Kane energy of 1 eV. But absorption is strong just above that gap, so the transition across the least direct gap doesn't describe the edge.", "The polarisations' onsets lie close together: their spread, from where one reaches 1 per μm to where all do, is 0.06 eV.", "Up to 8 eV, the mean ε₂, smoothed, has peaks of 24 at 1.6 eV and 4.2 at 4.5 eV.", "Light of 589 nm lies above the direct gap, so the index there is the real part of a complex one, which we haven't tested and which can change fast with the wavelength. The mean index doesn't rise from 656 nm to 486, where it is 3.07 and 0.74, so it has no Abbe number.", "Sunlight (AM1.5G) offers 30.4 mA/cm² above the band gap of 1.46 eV, of which a film 500 nm thick on a mirror, with no reflection at its front, absorbs 29.3. With only the radiative loss of a perfect absorber with that gap, a film's efficiency would be 31.4%. That is as uncertain as the absorption near the edge.", "The shift exceeds the gap that it corrects, so the strength of the absorption near the edge is uncertain. Where that absorption is strong, the index is uncertain too, even at long wavelengths. In a magnet one shift for all transitions is crude, and those within an ion's own shell, which colour many such crystals, are missing. Its magnetic order, with its orbitals, has less symmetry than the given structure, and so adds to any difference between polarisations. Domains, or warmth, would average that part out. If p, d or f levels of Ir form a band edge, spin–orbit coupling mixes them, which can brighten a weak or forbidden transition, though not one that parity forbids.", "The order of its spins splits polarisations that the given structure makes alike, so the spread of the onsets is unsure, and the birefringence may owe something to that order.", "HSE06 can hold up moments and open a false gap in a compound of a 4d or 5d metal that is really a metal, as many ruthenates and molybdates are.", "The remaining notes are on the crystal's structure and ground state.", "Another structure of this formula, one built by analogy with a form of CaTa₂O₆, in space group Pnma, lies 11 meV per atom below the crystal.", "The magnetic order is undecided, since the states that were compared may fill their orbitals differently.", "In its magnetic order, a distortion strains the crystal by up to 1.4% and shifts atoms by up to 0.02 Å, which is averaged out in the structure that is given.", "Without a U, the gap in r²SCAN of a compound with moments on an open d shell can be several times too narrow.", "By the formula's charges, its Ir has four 5d electrons, and in an octahedron spin–orbit coupling usually leaves such an ion with no moment (J = 0). So the real crystal may well have no moments on Ir, and no order of them. In our tests K₂OsBr₆ and Ba₂YIrO₆ kept their moments even with the coupling, though both are really non-magnetic (Warzanowski et al., doi:10.1103/PhysRevB.108.125120, 2023; and Hammerath et al., arXiv:1707.06027, 2017)."]}, "run_times": {"this_property": ["HSE06 single point with band energies (18 atoms, 36 k-points, bands at 7 k-points, spin-polarised): 4.3 min on 16 vCPUs (Intel Xeon).", "r²SCAN single point with independent-particle optics, 2 runs (18 atoms, 192 k-points, spin-polarised): 28 s (1 k-point for the optics, 54 empty bands) and 5.2 min (82 empty bands) on 16 vCPUs.", "Together these used 2.6 vCPU-hours."]}}